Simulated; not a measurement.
{"formula": "Nb3Pd", "space_group": "Cmmm", "property": "optical response and colour of a metal", "method": {"name": "r²SCAN", "program": "our DFT code", "known_error": "In our tests on 21 metals, its reflectance near 633 nm missed the measured one by 4 percentage points in the median, but by 19 to 28 in copper, TiN and AuAl₂, and in an earlier test by 38 in VN."}, "notes": ["The spectrum is that of independent particles, without local fields or spin–orbit coupling. The free electrons' damping isn't calculated, but taken as 0.1 eV. The transitions between bands are smeared by 0.1 eV, and their lifetimes, which would smooth peaks and dips, are left out.", "A reflectance is a flat surface's at normal incidence, and the colour is that of its mirror reflection in daylight. They and ε are means over polarisations. The film is free-standing and has that mean ε, and the sunlight is AM1.5G. The sphere is far smaller than the wavelength, and a value for a range is a mean over photon energy.", "The lowest plasmon is taken as the first energy at which ε₁ rises through zero with an ε₂ under 2, or under 5 if that zero is sharp. The strongest peak of energy loss can lie far higher. Over 8 eV ε₁ often grazes zero, so the plasmon can be many eV wide, and another zero could have counted. Its energy hasn't been tested against measurement."], "structure": {"cell": {"a": 3.423, "b": 4.411, "c": 9.057}, "sites": [["Nb", "2a", 0, 0, 0], ["Nb", "4l", 0, 0.5, 0.2601], ["Pd", "2d", 0, 0, 0.5]], "relaxed_in": "r²SCAN", "starting_structure": "a calculated one from the Materials Project"}, "values": {"unscreened_plasma_energy_of_free_electrons_eV": 6.01, "least_unscreened_plasma_energy_over_polarisations_eV": 4.65, "polarisation_of_plasmon_and_onset": "along a", "lowest_plasmon_eV": 11.98, "interband_onset_eV": null, "reflectance_percent": {"450 nm": 57, "550 nm": 64, "633 nm": 69, "650 nm": 68}, "permittivity_at_633_nm": {"ε1": -13, "ε2": 29}, "interband_ε2": {"0.5 eV": 81, "0.75 eV": 67, "1 eV": 57, "1.25 eV": 48, "1.5 eV": 41, "2 eV": 27, "3 eV": 17, "5 eV": 15}, "plasmonic_quality_−ε1/ε2_at_633_nm": 0.45, "colour_CIELAB": {"L*": 84, "a*": 2, "b*": 6, "C*": 6}, "sunlight_absorbed_by_an_opaque_piece_percent": 32, "daylight_through_a_10_nm_film_percent": 18, "width_of_hyperbolic_range_eV": 0.0, "absorption_of_a_small_sphere_in_water_um2_per_um3": {"400 to 700 nm": 13, "700 to 1350 nm": 3.0}, "mean_interband_ε2_from_800_to_2500_nm": 58}, "ground_state": {"method": "r²SCAN", "program": "our DFT code", "energy_above_hull_meV_per_atom": 16, "magnetic_order": "none"}, "notes_on_the_results": {"notes": ["The free electrons' plasma energy is 6.01 eV (7.1 along a, 6.0 along b and 4.6 along c). The plasmon is given for light polarised along a, where the crystal conducts best. With the transitions between bands, the lowest plasmon lies at 11.98 eV, where that polarisation's ε₁ rises through zero and ε₂, with the free electrons' part, is 1.6.", "For light polarised along a, the ε₂ of the transitions between bands is already over 1 at 0.3 eV, the lowest energy that is looked at, so no onset is given. A clear window, in which it stays under 1 just above the plasmon, is looked for only where the plasmon lies under 5 eV.", "At 633 nm, depending on the polarisation, it reflects 68% along a, 68% along b and 71% along c, a contrast of 3 points.", "The absorption of a small sphere of it in water has no strong, clear peak between 0.5 and 5 eV, but rises to 35 μm² per μm³ by 5 eV. The sphere's plasmon needs ε₁ near −3.5 and a small ε₂.", "From 3.15 eV to 4.12 eV, ε₁ is negative for one polarisation and positive for another. But to count as hyperbolic it has to be larger in size than ε₂ in both, and no such range is 0.05 eV wide. Within that stretch it comes nearest at 3.64 eV, where ε is −2.1 + 15i along a, −3.0 + 17i along b and 1.3 + 14i along c.", "The remaining notes are on the crystal's structure and ground state.", "An estimate puts this formula's other structure higher. It rests on a stored DFT result in VASP's r²SCAN, shifted by a fit to the scale of our DFT code's r²SCAN. Only the shift depends on a structure that a learned potential relaxed."]}, "run_times": {"this_property": ["Our DFT code, r²SCAN single point with independent-particle optics (4 atoms, 1,024 k-points, 41 empty bands): 5.1 min on 4 vCPUs (AMD EPYC)."]}}